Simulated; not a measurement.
{"case": "Se in place of Si at the interface of PtSi(001) on Si(001)", "method": "The results below are calculated by density functional theory, and not measured. Each follows the name of its functional. The learned potential PET-MAD relaxed 323 starting structures. From its lowest, undistorted sites and displacements of the best, r²SCAN in our DFT code (PAW, 500 eV, Gaussian smearing of 0.1 eV) relaxed 36 to 0.02 eV/Å on a shifted 2×2 k-mesh, and gave the listed sites' values on 4×4. The slab has a dipole correction. Its two ends are held, at the distance that PET-MAD's relaxation or else the clean cell gave, unless r²SCAN's stress across it was over 0.3 GPa and so reset that. HSE06, also in our DFT code, ran on the whole cell at r²SCAN's structures. Its value is its difference from r²SCAN on 2×2, added to r²SCAN's. Taking that on 2×2 with another shift instead moves the energies and shifts that are given by up to 0.01 eV. For 1 of HSE06's sites our DFT code warned that a state with a gap or unpaired electrons might lie lower, which wasn't pursued. Band edges are the bulk crystal's in the same functional, placed in the cell by the potential at its atoms. A site has spin only where a moment is given. Nothing has spin–orbit coupling.", "check_against_measurements": "This method failed its check against measurements: r²SCAN missed 14 segregation and partition energies at silicides and germanides by 0.46 eV (root mean square), against 0.28 eV for guessing zero, though nearly all of those rest on one study each and about half weren't at equilibrium. Its shifts at the lowest site missed 22 measured changes in the effective barrier, mostly at unknown densities of dopant, by 0.26 eV, against 0.29 eV for guessing no change, and had the right sign for only 11 of the 15 that were 0.1 eV or more. No measurement tested the segregation energy from the semiconductor's interior, which site is lowest, the barriers themselves, or any value in HSE06 or at the lower density.", "numerical_checks": "In 24 cases at contacts, r²SCAN single points in VASP came within 0.08 eV of our DFT code's for one segregation energy each and any shift, and a finer k-mesh moved those by up to 0.04 eV. A longer search found no lower site for that energy but for a form of Se in Si that only a dense sheet can take. A slab thinner by a fifth moved four dopants' energies at one contact by up to 0.07 eV from the semiconductor's interior and 0.13 eV from the metal's.", "limits": "This is one ordered interface at 0 K, with one dopant atom in each cell. It has no steps, dislocations, vacancies, clusters or second phases, which can dominate a real sample, and nothing tests whether so much of the dopant would dissolve.", "interface": "Calculated figures here are r²SCAN's, unless another method is named. PtSi (MnP type, space group Pnma, with a = 5.61, b = 3.61 and c = 5.95 Å before straining) is laid with its (001) face on Si(001), and its [0 1 0] direction along the semiconductor's [1 0 0]. The semiconductor has r²SCAN's own lattice, and the contact is strained to fit it, by +0.5% along that direction and −3.0% across it. That leaves it under a mean compression of 2.9 GPa, which a relaxed film lacks. That stress raises a dopant's energy inside the contact by about 0.09 eV for each 5 Å³ that it adds, and does the opposite for one that shrinks the crystal. This orientation was picked because it fits a small cell, and needn't be the one in which a real film grows. Inside the contact, atoms have relaxed 0.07 Å (root mean square) off the strained crystal's sites. The Si ends in a plane of 8 Si, with 2 bonds between those atoms. The next plane has 2 Si, and the one over it 6 Si. The bonds from the semiconductor to the contact, up to 1.2 times the sum of the covalent radii, are 10 Si–Si of 2.32 to 2.49 Å and 2 Si–Pt of 2.44 Å. The contact lacks 1 Pt, whose site 2.6 Å over the boundary is empty. The slab has 29 Å of the semiconductor under 15 Å of the contact. The contact's far face is held on the strained crystal's sites, and is bare. Hydrogen closes every bond of the semiconductor's far face. The learned potential PET-MAD searched over where each crystal ends and how the two lie, with single atoms of Pt and Si added or removed, and r²SCAN relaxed 10 of its lowest structures. The lowest of those was taken. Short anneals with that potential then found no lower arrangement of the same atoms. The search may have missed a lower structure, and kept only abrupt ones, so any mixing or further reaction of the two crystals is left out. The structure wasn't compared with a measured one.", "definitions": "The segregation energy is that of the cell with Se on the lowest site found at the interface, less that with it on the lowest found in one side's interior, both in place of Si. It is negative where the dopant prefers the interface, which reaches from about 3.7 Å under the boundary to 3.6 Å over it. The boundary is the height at which Si, below, meets PtSi. The energies in sites count from that lowest site at the interface. Every cell is neutral and has one dopant, so in an interior too the dopants form a sheet. Its carriers can pass to the other side, 1 to 2 nm away, so that reference isn't a bulk crystal's at a set Fermi level. The shift is the doped cell's barrier for electrons less the clean cell's, from the electrostatic potential at the deep atoms of each side, so that it includes any band bending in the first 1 to 2 nm. The barrier for holes changes by as much the other way. A barrier lies between the Fermi level and a band edge of bulk Si, and is negative where the Fermi level is in that band. Se was also tried in place of Pt or as an interstitial, with DFT only where the potential put that near the lowest. Sites that replace different atoms are compared at the chemical potentials that the crystals Si and PtSi set.", "warnings": ["There is no value at a lower density, so how far the results are from a lone dopant's is untested.", "Some of these results are doubtful; see the notes after them."], "dopant_density_in_1e14_per_cm2": 0.84, "segregation_energy_eV": {"from the interior of Si": {"r2SCAN": -1.95, "HSE06": -2.04}, "from the interior of PtSi": {"r2SCAN": -2.55, "HSE06": -2.72}}, "electron_barrier_shift_eV": {"r2SCAN": -0.29, "HSE06": -0.38}, "lowest_site_at_the_interface": {"relaxed_in": "r2SCAN", "place": "the first atomic layer of Si", "sort": "in place of Si", "height_over_the_boundary_A": -0.8, "neighbours": "3 Si at 2.38 to 2.48 Å", "replaces_atom": 182}, "partition_energy_eV": {"inside PtSi less inside Si": {"r2SCAN": 0.6, "HSE06": 0.68}}, "barriers_eV": {"r2SCAN": {"clean": {"for electrons": 0.75, "for holes": 0.03}, "doped": {"for electrons": 0.46, "for holes": 0.32}}, "HSE06": {"clean": {"for electrons": 1.0, "for holes": 0.15}, "doped": {"for electrons": 0.62, "for holes": 0.53}}}, "over_all_sorts_of_site_in_r2SCAN": {"lowest_sort": {"at the interface": "as an interstitial", "inside Si": "in place of Si", "inside PtSi": "in place of Si"}, "segregation_energy_eV": {"from the interior of Si": -2.03, "from the interior of PtSi": -2.63}, "electron_barrier_shift_eV": 0.02}, "sites": [{"relaxed_in": "r2SCAN", "place": "the interior of Si", "sort": "in place of Si", "height_over_the_boundary_A": -15.6, "neighbours": "4 Si at 2.54 to 2.55 Å", "replaces_atom": 83, "counts_as_the_interface": false, "energy_eV": {"r2SCAN": 1.95, "HSE06": 2.04}, "raises_the_upper_ends_levels_against_the_lowers_by_eV": {"r2SCAN": 0.75}}, {"relaxed_in": "r2SCAN", "place": "the seventh atomic layer of Si", "sort": "in place of Si", "height_over_the_boundary_A": -8.8, "neighbours": "4 Si at 2.53 to 2.55 Å", "replaces_atom": 115, "counts_as_the_interface": false, "energy_eV": {"r2SCAN": 1.77}, "raises_the_upper_ends_levels_against_the_lowers_by_eV": {"r2SCAN": 0.72}}, {"relaxed_in": "r2SCAN", "place": "the third atomic layer of Si", "sort": "in place of Si", "height_over_the_boundary_A": -3.4, "neighbours": "3 Si at 2.39 to 2.46 Å", "replaces_atom": 185, "largest_move_of_another_atom_A": 0.9, "counts_as_the_interface": true, "energy_eV": {"r2SCAN": 0.57, "HSE06": 0.44}, "electron_barrier_shift_eV": {"r2SCAN": -0.66, "HSE06": -0.78}}, {"relaxed_in": "r2SCAN", "place": "the second atomic layer of Si", "sort": "in place of Si", "height_over_the_boundary_A": -2.0, "neighbours": "3 Si at 2.42 to 2.48 Å", "replaces_atom": 191, "counts_as_the_interface": true, "energy_eV": {"r2SCAN": 0.14, "HSE06": -0.03}, "electron_barrier_shift_eV": {"r2SCAN": -0.27, "HSE06": -0.33}}, {"relaxed_in": "r2SCAN", "place": "the first atomic layer of Si", "sort": "in place of Si", "height_over_the_boundary_A": -0.9, "neighbours": "3 Si at 2.39 to 2.44 Å", "replaces_atom": 187, "largest_move_of_another_atom_A": 0.8, "counts_as_the_interface": true, "energy_eV": {"r2SCAN": 0.26}, "electron_barrier_shift_eV": {"r2SCAN": -0.27}}, {"relaxed_in": "r2SCAN", "place": "the first atomic layer of Si", "sort": "in place of Si", "height_over_the_boundary_A": -0.8, "neighbours": "3 Si at 2.38 to 2.48 Å", "replaces_atom": 182, "counts_as_the_interface": true, "energy_eV": {"r2SCAN": 0.0, "HSE06": 0.0}, "electron_barrier_shift_eV": {"r2SCAN": -0.29, "HSE06": -0.38}}, {"relaxed_in": "r2SCAN", "place": "the first atomic layer of Si", "sort": "in place of Si", "height_over_the_boundary_A": -0.7, "neighbours": "3 Si at 2.40 to 2.50 Å", "replaces_atom": 192, "moved_off_that_site_A": 0.5, "counts_as_the_interface": true, "energy_eV": {"r2SCAN": 0.17}, "electron_barrier_shift_eV": {"r2SCAN": -0.08}}, {"relaxed_in": "r2SCAN", "place": "the interface", "sort": "as an interstitial", "height_over_the_boundary_A": -0.2, "neighbours": "2 Si at 2.26 to 2.36 Å and 1 Pt at 2.59 Å", "largest_move_of_another_atom_A": 0.7, "counts_as_the_interface": true, "energy_eV": {"r2SCAN": -0.09, "HSE06": -0.12}, "electron_barrier_shift_eV": {"r2SCAN": 0.02, "HSE06": 0.05}}, {"relaxed_in": "r2SCAN", "place": "the interior of PtSi", "sort": "in place of Si", "height_over_the_boundary_A": 7.0, "neighbours": "2 Si at 2.53 to 3.03 Å and 6 Pt at 2.55 to 3.03 Å", "replaces_atom": 282, "counts_as_the_interface": false, "energy_eV": {"r2SCAN": 2.55, "HSE06": 2.72}}, {"relaxed_in": "r2SCAN", "place": "the interior of PtSi", "sort": "in place of Si", "height_over_the_boundary_A": 7.2, "neighbours": "6 Pt at 2.57 to 2.80 Å", "replaces_atom": 243, "counts_as_the_interface": false, "energy_eV": {"r2SCAN": 2.69}}], "change_in_an_electrons_potential_energy": {"about": "In r²SCAN, with the dopant on that lowest site: the median over the other atoms in slices of 4 Å, against the deep atoms of Si.", "height_over_the_boundary_A": [-29, -27, -22, -18, -14, -10, -6, -2, 2, 6, 10, 14], "eV": [0.0, 0.0, 0.0, 0.0, 0.0, -0.01, -0.02, 0.02, 0.23, 0.28, 0.29, 0.29]}, "structures": {"about": "Cartesian positions in Å, both relaxed in r²SCAN. The doped one has the lowest site at the interface, and began from PET-MAD's relaxed structure. Atoms count from 1.", "cell": [[7.6993, 7.6993, 0.0], [-7.6993, 7.6993, 0.0], [0.0, 0.0, 58.7705]], "boundary_z": 37.02, "held_atoms": [1, 2, 9, 10, 17, 18, 25, 26, 33, 34, 41, 42, 49, 50, 57, 58, 65, 66, 67, 68, 69, 70, 71, 72, 73, 74, 75, 76, 77, 78, 79, 80, 245, 246, 247, 248, 258, 259, 260, 261, 271, 272, 273, 274, 284, 285, 286, 287, 297, 298, 299, 300, 310, 311, 312, 313], "clean": ["Si 7.388 7.701 7.873", "Si 0.037 1.927 9.159", "Si -5.742 5.777 10.518", "Si -5.779 7.702 11.878", "Si 3.845 11.553 13.239", "Si -3.850 5.779 14.600", "Si -1.925 1.930 15.961", "Si -1.925 3.855 17.322", "Si -0.311 3.851 7.873", "Si 0.037 5.776 9.159", "Si -5.742 9.627 10.518", "Si 1.921 3.853 11.878", "Si -3.854 7.703 13.239", "Si -3.850 9.629 14.600", "Si -1.925 5.780 15.960", "Si -1.925 7.705 17.322", "Si 3.539 11.551 7.873", "Si -3.813 5.776 9.159", "Si -1.892 1.928 10.518", "Si -1.929 3.853 11.878", "Si 7.695 7.703 13.239", "Si -0.001 1.929 14.599", "Si -5.775 5.780 15.960", "Si -5.775 7.705 17.321", "Si -4.161 7.701 7.873", "Si -3.813 9.626 9.159", "Si -1.892 5.777 10.518", "Si -1.929 7.702 11.878", "Si -0.004 3.854 13.239", "Si 0.000 5.779 14.599", "Si 1.924 1.930 15.960", "Si 1.924 3.855 17.322", "Si 3.538 3.851 7.873", "Si 3.886 5.776 9.159", "Si -1.892 9.627 10.518", "Si -1.929 11.552 11.878", "Si -0.004 7.703 13.239", "Si -0.001 9.629 14.599", "Si 1.924 5.780 15.961", "Si 1.924 7.705 17.322", "Si 3.538 7.701 7.873", "Si 3.886 9.626 9.159", "Si -1.892 13.477 10.518", "Si 5.770 7.702 11.878", "Si -0.004 11.553 13.239", "Si -0.001 13.478 14.599", "Si 1.924 9.629 15.960", "Si 1.924 11.555 17.322", "Si -0.311 7.701 7.873", "Si 0.037 9.626 9.159", "Si 1.957 5.777 10.518", "Si 1.921 7.703 11.878", "Si 3.845 3.854 13.239", "Si 3.849 5.779 14.600", "Si -1.925 9.629 15.961", "Si -1.925 11.555 17.322", "Si -0.311 11.551 7.873", "Si 0.037 13.476 9.159", "Si 1.957 9.627 10.518", "Si 1.921 11.552 11.878", "Si 3.845 7.703 13.239", "Si 3.849 9.629 14.600", "Si 5.774 5.780 15.960", "Si 5.774 7.705 17.322", "H 5.915 7.701 7.670", "H -7.444 7.701 6.500", "H 0.256 3.851 6.500", "H -1.784 3.851 7.670", "H -3.594 3.851 6.500", "H 2.065 11.551 7.670", "H -3.594 7.701 6.500", "H -5.634 7.701 7.670", "H 2.065 3.851 7.670", "H -3.594 11.551 6.500", "H 4.105 7.701 6.500", "H 2.065 7.701 7.670", "H 0.256 7.701 6.500", "H -1.784 7.701 7.670", "H 0.256 11.551 6.500", "H -1.784 11.551 7.670", "Si 0.000 0.006 18.683", "Si 0.000 1.931 20.044", "Si -5.773 5.782 21.406", "Si -5.771 7.707 22.766", "Si -3.847 3.858 24.129", "Si -3.846 5.784 25.489", "Si -1.915 1.934 26.848", "Si -1.909 3.861 28.206", "Si 0.001 15.401 29.560", "Si 0.000 3.856 18.683", "Si 0.001 5.781 20.044", "Si 1.926 1.932 21.404", "Si 1.927 3.857 22.764", "Si -3.847 7.709 24.129", "Si -3.844 9.634 25.490", "Si -1.916 5.784 26.846", "Si -1.918 7.703 28.215", "Si 0.007 3.853 29.586", "Si -3.850 3.856 18.682", "Si -3.849 5.780 20.043", "Si -1.924 1.932 21.406", "Si -1.923 3.858 22.767", "Si 0.003 0.008 24.125", "Si 0.005 1.933 25.485", "Si -5.773 5.782 26.847", "Si -5.772 7.709 28.203", "Si 3.857 11.541 29.546", "Si -3.850 7.705 18.682", "Si -3.849 9.631 20.043", "Si -1.925 5.781 21.404", "Si -1.924 7.706 22.765", "Si 0.003 3.859 24.126", "Si 0.006 5.784 25.487", "Si 1.930 1.936 26.847", "Si 1.927 3.855 28.216", "Si -3.851 7.690 29.564", "Si 3.850 3.856 18.683", "Si 3.850 5.782 20.043", "Si -1.925 9.632 21.405", "Si -1.925 11.558 22.765", "Si 0.000 7.708 24.125", "Si -0.004 9.632 25.486", "Si 1.925 5.785 26.858", "Si 1.925 7.717 28.214", "Si 3.853 3.867 29.574", "Si 3.849 7.706 18.683", "Si 3.850 9.631 20.044", "Si 5.774 5.783 21.405", "Si 5.774 7.708 22.768", "Si -0.002 11.558 24.127", "Si 0.000 13.483 25.488", "Si 1.916 9.636 26.847", "Si 1.917 11.558 28.210", "Si 3.849 7.732 29.575", "Si 0.000 7.706 18.683", "Si 0.000 9.631 20.044", "Si 1.926 5.783 21.405", "Si 1.926 7.709 22.766", "Si 3.850 3.858 24.127", "Si 3.846 5.782 25.489", "Si -1.922 9.635 26.859", "Si -1.921 11.568 28.214", "Si 0.005 7.715 29.582", "Si 0.000 11.556 18.683", "Si 0.001 13.481 20.045", "Si 1.926 9.633 21.405", "Si 1.926 11.557 22.768", "Si 3.849 7.710 24.131", "Si 3.851 9.636 25.495", "Si 5.770 5.785 26.845", "Si 5.772 7.707 28.208", "Si -0.003 11.584 29.586", "Si -0.026 1.907 30.930", "Si 1.952 13.450 32.328", "Si -5.702 7.692 33.640", "Si -3.805 3.866 35.079", "Si -3.688 5.878 36.308", "Si 0.020 5.785 30.943", "Si -5.782 9.588 32.236", "Si 1.932 3.808 33.561", "Si -3.766 7.810 35.014", "Si -3.224 9.709 36.348", "Si -3.864 5.743 30.907", "Si 5.778 9.621 32.353", "Si -1.896 3.865 33.688", "Si -7.620 7.648 34.977", "Si 0.213 1.956 36.176", "Si -3.842 9.621 30.907", "Si -1.943 5.735 32.245", "Si -1.926 7.652 33.565", "Si 0.083 3.948 34.993", "Si 0.628 5.841 36.339", "Si 3.851 5.810 30.923", "Si -1.924 9.634 32.275", "Si -1.957 11.607 33.585", "Si -0.029 7.664 34.933", "Si -0.787 9.536 36.165", "Si 3.867 9.655 30.955", "Si 5.760 5.849 32.297", "Si 5.735 7.719 33.777", "Si -0.129 11.524 35.057", "Si -0.045 13.456 36.441", "Si 0.006 9.655 30.932", "Si 1.953 5.812 32.312", "Si 1.931 7.794 33.654", "Si 3.827 3.830 34.933", "Si 3.072 5.700 36.180", "Si 0.013 13.511 30.965", "Si 1.931 9.691 32.297", "Si 1.902 11.555 33.764", "Si 3.755 7.747 35.186", "Si 3.790 9.749 36.647", "Pt 0.093 6.270 38.673", "Pt 3.129 5.503 41.977", "Pt -2.775 11.153 42.594", "Pt 1.738 3.977 39.508", "Si 2.109 6.350 39.981", "Si 3.740 4.859 38.265", "Si -4.591 10.529 41.111", "Pt -3.806 10.092 38.690", "Pt -0.753 9.310 41.949", "Pt 1.087 7.320 42.585", "Pt -2.132 7.778 39.494", "Si -1.748 10.164 39.949", "Si -0.088 8.738 38.258", "Si -0.755 6.728 41.108", "Si 6.038 9.318 37.501", "Pt -2.739 3.463 39.058", "Pt 0.606 2.972 42.001", "Pt -5.290 8.627 42.569", "Pt -0.483 1.854 39.667", "Si -0.611 4.237 40.066", "Si 1.564 1.822 38.108", "Si -7.222 8.011 41.266", "Si 2.033 13.358 37.536", "Pt -6.547 7.315 39.065", "Pt -3.389 6.690 41.875", "Pt -1.451 4.789 42.484", "Si -4.453 7.938 39.997", "Si -2.215 5.683 38.151", "Si -3.489 4.249 41.149", "Pt 2.264 8.470 38.983", "Pt 5.771 8.152 41.946", "Pt -0.234 13.695 42.609", "Pt 4.494 6.758 39.697", "Si 4.357 9.133 40.195", "Si 6.459 7.060 38.195", "Si -2.095 13.064 41.233", "Pt -1.598 12.302 38.996", "Pt 1.892 11.986 41.955", "Pt 3.638 9.868 42.587", "Pt 0.654 10.643 39.713", "Si 0.496 13.011 40.188", "Si 2.595 11.126 38.342", "Si 1.773 9.237 41.227", "Si 1.165 4.891 43.258", "Pt -0.154 6.008 44.914", "Pt 3.211 5.586 47.955", "Pt -2.737 11.175 48.561", "Pt 1.944 4.250 45.627", "Si 1.220 4.907 49.340", "Si 1.852 6.658 46.273", "Si 3.841 4.803 44.258", "Si -4.641 10.587 47.260", "Pt -0.097 6.026 50.924", "Pt 1.828 4.101 51.614", "Si 1.853 6.643 52.270", "Si 3.778 4.718 50.268", "Si -2.737 8.671 43.203", "Pt -3.993 9.844 44.934", "Pt -0.635 9.436 47.956", "Pt 1.109 7.326 48.557", "Pt -1.909 8.081 45.610", "Si -2.631 8.755 49.337", "Si -2.002 10.489 46.275", "Si -0.016 8.648 44.250", "Si -0.800 6.741 47.256", "Pt -3.946 9.876 50.924", "Pt -2.021 7.951 51.614", "Si -1.996 10.492 52.270", "Si -0.071 8.567 50.268", "Si -1.404 2.366 43.216", "Pt -2.714 3.455 44.885", "Pt 0.645 3.017 47.959", "Pt -5.308 8.605 48.561", "Pt -0.613 1.698 45.609", "Si -1.346 2.341 49.339", "Si -0.722 4.101 46.263", "Si 1.294 2.256 44.241", "Si -7.219 8.039 47.262", "Pt -2.663 3.460 50.924", "Pt -0.738 1.535 51.614", "Si -0.713 4.076 52.270", "Si 1.212 2.151 50.268", "Si -5.297 6.191 43.237", "Pt -6.585 7.283 44.915", "Pt -3.208 6.861 47.957", "Pt -1.457 4.755 48.557", "Pt -4.468 5.541 45.592", "Si -5.197 6.188 49.341", "Si -4.574 7.943 46.271", "Si -2.571 6.098 44.188", "Si -3.363 4.194 47.247", "Pt -6.513 7.309 50.924", "Pt -4.588 5.385 51.614", "Si -4.563 7.926 52.270", "Si -2.638 6.001 50.268", "Si 3.737 7.454 43.221", "Pt 2.404 8.555 44.925", "Pt 5.777 8.159 47.954", "Pt -0.178 13.740 48.551", "Pt 4.525 6.826 45.604", "Si 3.786 7.479 49.333", "Si 4.422 9.238 46.248", "Si 6.399 7.413 44.230", "Si -2.083 13.161 47.250", "Pt 2.470 8.593 50.924", "Pt 4.395 6.668 51.614", "Si 4.420 9.209 52.270", "Si 6.345 7.284 50.268", "Si -0.152 11.267 43.215", "Pt -1.460 12.380 44.933", "Pt 1.931 12.009 47.949", "Pt 3.676 9.900 48.542", "Pt 0.671 10.666 45.599", "Si -0.060 11.325 49.337", "Si 0.550 13.070 46.258", "Si 2.553 11.247 44.225", "Si 1.770 9.313 47.250", "Pt -1.380 12.442 50.924", "Pt 0.545 10.517 51.614", "Si 0.570 13.059 52.270", "Si 2.495 11.134 50.268"], "doped": ["Si 7.388 7.701 7.804", "Si 0.037 1.927 9.090", "Si -5.740 5.775 10.449", "Si -5.772 7.699 11.807", "Si 3.854 11.547 13.167", "Si -3.838 5.772 14.527", "Si -1.911 1.921 15.887", "Si -1.906 3.845 17.247", "Si -0.311 3.851 7.804", "Si 0.037 5.776 9.090", "Si -5.740 9.624 10.449", "Si 1.927 3.849 11.807", "Si -3.845 7.697 13.167", "Si -3.838 9.622 14.527", "Si -1.911 5.771 15.887", "Si -1.906 7.695 17.247", "Si 3.539 11.551 7.804", "Si -3.813 5.776 9.090", "Si -1.891 1.925 10.448", "Si -1.922 3.849 11.807", "Si 7.703 7.697 13.167", "Si 0.012 1.923 14.527", "Si -5.761 5.771 15.887", "Si -5.756 7.695 17.247", "Si -4.161 7.701 7.804", "Si -3.813 9.626 9.090", "Si -1.891 5.774 10.448", "Si -1.922 7.699 11.807", "Si 0.004 3.848 13.167", "Si 0.012 5.772 14.527", "Si 1.938 1.921 15.887", "Si 1.943 3.845 17.247", "Si 3.538 3.851 7.804", "Si 3.886 5.776 9.090", "Si -1.891 9.624 10.448", "Si -1.922 11.549 11.807", "Si 0.004 7.697 13.167", "Si 0.012 9.622 14.527", "Si 1.938 5.771 15.887", "Si 1.943 7.695 17.247", "Si 3.538 7.701 7.804", "Si 3.886 9.626 9.090", "Si -1.891 13.474 10.448", "Si 5.777 7.699 11.807", "Si 0.004 11.547 13.167", "Si 0.012 13.471 14.527", "Si 1.938 9.620 15.887", "Si 1.943 11.545 17.247", "Si -0.311 7.701 7.804", "Si 0.037 9.626 9.090", "Si 1.959 5.774 10.449", "Si 1.927 7.699 11.807", "Si 3.854 3.848 13.167", "Si 3.862 5.772 14.527", "Si -1.911 9.620 15.887", "Si -1.907 11.545 17.247", "Si -0.311 11.551 7.804", "Si 0.037 13.476 9.090", "Si 1.959 9.624 10.449", "Si 1.927 11.549 11.807", "Si 3.854 7.698 13.167", "Si 3.862 9.622 14.527", "Si 5.788 5.771 15.887", "Si 5.793 7.695 17.247", "H 5.915 7.701 7.601", "H -7.444 7.701 6.431", "H 0.256 3.851 6.431", "H -1.784 3.851 7.601", "H -3.594 3.851 6.431", "H 2.065 11.551 7.601", "H -3.594 7.701 6.431", "H -5.634 7.701 7.601", "H 2.065 3.851 7.601", "H -3.594 11.551 6.431", "H 4.105 7.701 6.431", "H 2.065 7.701 7.601", "H 0.256 7.701 6.431", "H -1.784 7.701 7.601", "H 0.256 11.551 6.431", "H -1.784 11.551 7.601", "Si 0.020 -0.006 18.607", "Si 0.024 1.918 19.968", "Si -5.747 5.767 21.328", "Si -5.742 7.691 22.688", "Si -3.816 3.841 24.048", "Si -3.810 5.764 25.409", "Si -1.879 1.914 26.765", "Si -1.869 3.839 28.124", "Si 0.043 15.384 29.477", "Si 0.020 3.844 18.608", "Si 0.025 5.769 19.968", "Si 1.952 1.916 21.326", "Si 1.957 3.841 22.685", "Si -3.816 7.691 24.050", "Si -3.809 9.616 25.410", "Si -1.879 5.762 26.764", "Si -1.876 7.681 28.129", "Si 0.045 3.830 29.507", "Si -3.830 3.844 18.607", "Si -3.825 5.768 19.966", "Si -1.899 1.917 21.329", "Si -1.893 3.842 22.688", "Si 0.034 -0.011 24.047", "Si 0.041 1.915 25.403", "Si -5.735 5.761 26.768", "Si -5.730 7.689 28.121", "Si 3.900 11.516 29.466", "Si -3.830 7.693 18.606", "Si -3.825 9.617 19.966", "Si -1.899 5.767 21.327", "Si -1.894 7.690 22.687", "Si 0.035 3.841 24.045", "Si 0.042 5.764 25.406", "Si 1.966 1.916 26.765", "Si 1.965 3.832 28.137", "Si -3.805 7.669 29.478", "Si 3.869 3.844 18.607", "Si 3.874 5.769 19.967", "Si -1.899 9.616 21.327", "Si -1.895 11.542 22.686", "Si 0.032 7.689 24.046", "Si 0.032 9.613 25.405", "Si 1.962 5.762 26.778", "Si 1.967 7.696 28.130", "Si 3.893 3.839 29.494", "Si 3.870 7.694 18.606", "Si 3.875 9.618 19.967", "Si 5.800 5.768 21.328", "Si 5.804 7.691 22.691", "Si 0.031 11.538 24.045", "Si 0.038 13.461 25.406", "Si 1.953 9.615 26.766", "Si 1.959 11.535 28.131", "Si 3.902 7.698 29.478", "Si 0.020 7.694 18.607", "Si 0.025 9.618 19.967", "Si 1.952 5.768 21.328", "Si 1.956 7.693 22.688", "Si 3.882 3.840 24.047", "Si 3.882 5.762 25.409", "Si -1.885 9.614 26.776", "Si -1.882 11.544 28.134", "Si 0.048 7.690 29.497", "Si 0.020 11.544 18.608", "Si 0.025 13.468 19.968", "Si 1.952 9.617 21.327", "Si 1.956 11.540 22.688", "Si 3.880 7.691 24.053", "Si 3.886 9.618 25.413", "Si 5.811 5.760 26.761", "Si 5.820 7.682 28.116", "Si 0.039 11.560 29.505", "Si 0.022 1.885 30.857", "Si 1.995 13.434 32.231", "Si -5.636 7.672 33.564", "Si -3.748 3.866 34.989", "Si -3.664 5.870 36.240", "Si 0.064 5.763 30.861", "Si -5.733 9.574 32.162", "Si 2.003 3.790 33.494", "Si -3.712 7.807 34.957", "Si -3.183 9.704 36.311", "Si -3.814 5.725 30.821", "Si 5.828 9.602 32.283", "Si -1.833 3.855 33.612", "Si -7.593 7.703 34.838", "Si 0.220 1.959 36.150", "Si -3.794 9.594 30.829", "Si -1.896 5.718 32.165", "Si -1.882 7.627 33.498", "Si 0.150 3.933 34.915", "Si 0.672 5.818 36.304", "Si 3.890 5.784 30.837", "Si -1.875 9.602 32.199", "Si -1.916 11.583 33.500", "Si 0.014 7.632 34.870", "Si -0.738 9.508 36.120", "Si 3.933 9.613 30.854", "Si 5.801 5.825 32.209", "Si 5.734 7.684 33.699", "Si 0.007 11.377 34.833", "Se 0.018 13.331 36.197", "Si 0.052 9.628 30.846", "Si 1.996 5.783 32.231", "Si 1.971 7.753 33.578", "Si 3.888 3.824 34.890", "Si 3.125 5.678 36.163", "Si 0.053 13.493 30.877", "Si 2.000 9.624 32.179", "Si 2.021 11.498 33.600", "Si 3.766 7.734 35.139", "Si 3.772 9.769 36.541", "Pt 0.084 6.257 38.611", "Pt 3.123 5.545 41.986", "Pt -2.808 11.155 42.596", "Pt 1.711 3.926 39.457", "Si 2.145 6.245 39.908", "Si 3.751 4.840 38.283", "Si -4.591 10.511 41.080", "Pt -3.805 10.054 38.645", "Pt -0.763 9.337 41.951", "Pt 1.049 7.328 42.595", "Pt -2.148 7.743 39.465", "Si -1.709 10.072 39.883", "Si -0.090 8.716 38.242", "Si -0.767 6.724 41.104", "Si 5.995 9.550 37.439", "Pt -2.765 3.502 39.059", "Pt 0.638 3.005 41.996", "Pt -5.294 8.615 42.557", "Pt -0.422 1.874 39.679", "Si -0.623 4.273 40.089", "Si 1.591 1.778 38.055", "Si -7.217 7.990 41.275", "Si 2.073 13.388 37.529", "Pt -6.567 7.273 39.024", "Pt -3.369 6.708 41.888", "Pt -1.466 4.789 42.501", "Si -4.469 7.898 40.009", "Si -2.224 5.671 38.122", "Si -3.505 4.279 41.163", "Pt 2.210 8.415 39.036", "Pt 5.777 8.192 41.932", "Pt -0.236 13.710 42.628", "Pt 4.513 6.790 39.719", "Si 4.287 9.171 40.205", "Si 6.417 7.526 38.508", "Si -2.115 13.086 41.287", "Pt -1.648 12.239 39.124", "Pt 1.870 11.975 41.956", "Pt 3.620 9.881 42.585", "Pt 0.666 10.643 39.687", "Si 0.457 12.999 40.209", "Si 2.583 11.095 38.284", "Si 1.743 9.234 41.249", "Si 1.168 4.914 43.266", "Pt -0.171 6.005 44.927", "Pt 3.208 5.590 47.959", "Pt -2.743 11.177 48.555", "Pt 1.928 4.251 45.633", "Si 1.217 4.906 49.339", "Si 1.844 6.663 46.273", "Si 3.824 4.802 44.264", "Si -4.649 10.588 47.259", "Pt -0.097 6.026 50.924", "Pt 1.828 4.101 51.614", "Si 1.853 6.643 52.271", "Si 3.778 4.718 50.268", "Si -2.733 8.687 43.217", "Pt -4.014 9.843 44.930", "Pt -0.641 9.441 47.959", "Pt 1.103 7.327 48.554", "Pt -1.919 8.091 45.622", "Si -2.635 8.755 49.336", "Si -2.015 10.497 46.273", "Si -0.029 8.651 44.262", "Si -0.807 6.739 47.261", "Pt -3.946 9.876 50.924", "Pt -2.021 7.951 51.614", "Si -1.996 10.492 52.271", "Si -0.071 8.567 50.268", "Si -1.392 2.389 43.209", "Pt -2.724 3.452 44.886", "Pt 0.639 3.014 47.959", "Pt -5.311 8.605 48.561", "Pt -0.618 1.698 45.596", "Si -1.348 2.336 49.339", "Si -0.734 4.098 46.270", "Si 1.290 2.258 44.232", "Si -7.225 8.047 47.259", "Pt -2.663 3.460 50.924", "Pt -0.738 1.535 51.614", "Si -0.713 4.076 52.271", "Si 1.212 2.151 50.268", "Si -5.297 6.188 43.230", "Pt -6.586 7.283 44.914", "Pt -3.213 6.860 47.958", "Pt -1.463 4.753 48.561", "Pt -4.477 5.537 45.590", "Si -5.202 6.186 49.339", "Si -4.584 7.940 46.272", "Si -2.579 6.109 44.201", "Si -3.369 4.197 47.248", "Pt -6.513 7.309 50.924", "Pt -4.588 5.385 51.614", "Si -4.563 7.926 52.271", "Si -2.638 6.001 50.268", "Si 3.738 7.478 43.219", "Pt 2.395 8.564 44.923", "Pt 5.769 8.157 47.948", "Pt -0.178 13.749 48.551", "Pt 4.508 6.827 45.603", "Si 3.787 7.481 49.335", "Si 4.411 9.242 46.251", "Si 6.385 7.420 44.233", "Si -2.088 13.171 47.253", "Pt 2.470 8.593 50.924", "Pt 4.395 6.668 51.614", "Si 4.420 9.209 52.271", "Si 6.345 7.284 50.268", "Si -0.172 11.274 43.226", "Pt -1.468 12.394 44.932", "Pt 1.919 12.007 47.947", "Pt 3.675 9.907 48.544", "Pt 0.656 10.667 45.608", "Si -0.064 11.327 49.338", "Si 0.543 13.077 46.259", "Si 2.539 11.248 44.234", "Si 1.766 9.316 47.254", "Pt -1.380 12.442 50.924", "Pt 0.545 10.517 51.614", "Si 0.570 13.059 52.271", "Si 2.495 11.134 50.268"]}, "notes_on_the_results": {"warnings": ["In r²SCAN the Fermi level of the clean cell lies at or past a band edge of Si. Carriers then limit the shift, which depends on the method's gap and the slab's thickness.", "In r²SCAN a site about halfway to the interior of Si differs from the like site there by −0.18 eV, so that reference depends on its depth or its neighbours."]}, "run_times": ["r²SCAN relaxation in our DFT code, 44 runs (313 to 314 atoms): 527 to 1,448 s each on 16 vCPUs (AMD EPYC, Intel Xeon).", "search of the dopant's sites with the learned potential PET-MAD (313 atoms): 1,936 s on 16 vCPUs (Intel Xeon).", "r²SCAN single point in our DFT code, 16 runs (2 to 314 atoms): 3 to 503 s each on 16 vCPUs (AMD EPYC).", "r²SCAN single point in our DFT code, 14 runs (313 to 314 atoms): 375 to 2,292 s each on 32 vCPUs (AMD EPYC).", "r²SCAN relaxation in our DFT code (313 atoms): 901 s on 32 vCPUs (AMD EPYC).", "run in our DFT code that needed a larger machine (313 atoms): 987 s on 60 vCPUs (Intel Xeon).", "r²SCAN single point in our DFT code (313 atoms): 1,790 s on 60 vCPUs (Intel Xeon).", "HSE06 single point in our DFT code, 14 runs (313 to 314 atoms): 331 to 763 s each on 60 vCPUs (AMD EPYC, Intel Xeon).", "HSE06 single point in our DFT code (2 atoms): 7 s on 16 vCPUs (AMD EPYC).", "r²SCAN band edges of a bulk crystal in our DFT code, 2 runs (2 atoms): 5 s each on 16 vCPUs (AMD EPYC).", "HSE06 band edges of a bulk crystal in our DFT code (2 atoms): 7 s on 16 vCPUs (AMD EPYC)."]}